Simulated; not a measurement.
{"formula": "BaNb2O6", "space_group": "C222_1", "property": "surface energy and band edges", "of": {"face": "(1 1 0)", "termination": "2 O, with Ba at 0.37 Å beneath it as cut"}, "method": {"name": "r²SCAN on a slab, with HSE06 for the band edges that are marked so", "program": "dft", "known_error": "In our tests on ten faces, ionisation energies were on average 0.4 eV off in HSE06 and 0.8 in r²SCAN, and up to 1.1 and 1.7 too low (MgO), and seven faces' affinities 0.3 and 0.4 eV off on average, and up to 0.9 and 1.2; the surface energy is untested."}, "notes": ["The band edges are the crystal's own, and leave out the face's states in the gap.", "The cut breaks 18.6 Ba–O (2.75 to 3.18 Å) and 10.6 Nb–O (1.85 to 2.20 Å) bonds per nm², for the two new faces together.", "The slab is bare and stoichiometric. A learned potential (PET-OMat) chose its cut and starting positions, from which r²SCAN relaxed it, with its middle held. A reconstruction may have been missed.", "The remaining notes are on the crystal's structure and ground state.", "A real form can lie above another if it is made at high pressure or temperature. DFT can also misrank two forms, as r²SCAN puts rutile above anatase, and hcp Co above bcc.", "In a wide-gap oxide of Ti, V, Nb, Ta, Mo or W, the gap in r²SCAN is typically 0 to 15% below the measured edge of absorption, by our tests."], "caution": "Some of these results are doubtful; see the notes after them.", "structure": {"cell": {"a": 7.821, "b": 12.28, "c": 10.34}, "sites": [["Ba", "4b", 0, 0.0735, 0.25], ["Ba", "4b", 0, 0.6304, 0.25], ["Nb", "8c", 0.2284, 0.3617, 0.0722], ["Nb", "8c", 0.2318, 0.1431, 0.9228], ["O", "4a", 0.1979, 0, 0], ["O", "4a", 0.8089, 0, 0], ["O", "8c", -0.0003, 0.3799, 0.4649], ["O", "8c", -0.0021, 0.1589, 0.6146], ["O", "8c", 0.2197, 0.201, 0.3914], ["O", "8c", 0.2147, 0.4189, 0.25], ["O", "8c", 0.2191, 0.2035, 0.1078]], "relaxed_in": "r²SCAN", "starting_structure": "a measured one from the Crystallography Open Database", "slab": {"atoms": 108, "thickness_A": 19.8, "surface_cell": {"a": 7.28, "b": 10.34, "gamma": 90.0}}}, "values": {"surface_energy_J_per_m2": 1.15, "ionisation_energy_eV": 6.48, "electron_affinity_eV": 3.03, "ionisation_energy_hse06_eV": 7.2, "electron_affinity_hse06_eV": 2.75, "gap_at_face_eV": 3.2, "filled_surface_states_above_valence_top_eV": 0.25, "tensile_surface_stress_averaged_over_directions_N_per_m": -1.1, "outer_atoms_move_out_from_slab_middle_A": {"O": {"least": 0.14, "greatest": 0.45}}}, "ground_state": {"method": "r²SCAN", "program": "dft", "energy_above_hull_meV_per_atom": 7, "magnetic_order": "none"}, "notes_on_the_results": {"notes": ["Relaxing moves O atoms by up to 2.0 Å, so the values are of a face that has rearranged, and may no longer end as it was cut.", "Another cut of this face gives 1.09 J/m².", "The remaining notes are on the crystal's structure and ground state.", "The crystal lies 7 meV per atom above another structure of this formula, a measured one (COD 1534920) in space group P2_1/c."]}, "run_times": {"this_property": ["The learned potential PET-OMat, first guess at the structure, which DFT may not use (36 atoms): 12 s on 4 vCPUs (AMD EPYC).", "The learned potential PET-OMat, screening and relaxations of candidate slabs, 5 runs: from 3.5 min (at most 128 atoms, 1 face) to 13 min (at most 128 atoms, 11 faces) on 16 vCPUs (AMD EPYC), summing to 36 min.", "r²SCAN relaxation in a fixed cell, 12 runs (cell with vacuum): from 39 s (36 atoms, 9 k-points, 8 steps) to 3.9 min (144 atoms, 6 k-points, 9 steps) on 16 vCPUs (AMD EPYC), summing to 19 min.", "r²SCAN single point, 18 runs: from 17 s (36 atoms, 9 k-points, cell with vacuum) to 2.3 min (144 atoms, 6 k-points, cell with vacuum) on 16 vCPUs (AMD EPYC), summing to 13 min.", "r²SCAN single point, 6 runs: from 27 s (36 atoms, 3×3×3 k-mesh) to 47 s (36 atoms, 24 k-points) on 4 vCPUs (AMD EPYC), summing to 3.7 min.", "r²SCAN single point with band energies, 6 runs (cell with vacuum): from 80 s (72 atoms, 9 k-points, bands at 20 k-points) to 4.9 min (144 atoms, 6 k-points, bands at 14 k-points) on 16 vCPUs (AMD EPYC), summing to 14 min.", "r²SCAN single point with band energies, 2 runs (36 atoms, bands at 1 k-point): 23 s (16 k-points) and 27 s (18 k-points) on 4 vCPUs (AMD EPYC).", "HSE06 single point with band energies (36 atoms, 16 k-points, bands at 4 k-points): 90 s on 16 vCPUs (AMD EPYC).", "HSE06 single point, 5 runs (cell with vacuum): from 7.2 min (36 atoms, 4 k-points) to 90 min (72 atoms, 4 k-points) on 16 vCPUs (AMD EPYC), summing to 2.8 h.", "HSE06 single point, unfinished (72 atoms, 4 k-points, cell with vacuum): 5.6 h on 16 vCPUs (AMD EPYC).", "Together these used 156 vCPU-hours.", "These runs were for 6 cuts of its faces together."]}}